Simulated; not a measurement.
{"material": "rutile TiO₂, as a (001) film at −0.5% biaxial strain", "wanted": "its permittivity, soft modes and gap, as a capacitor's dielectric", "series": ["rutile TiO₂, as a (hkl) film at −0.5% biaxial strain: the film's plane changes", "rutile TiO₂, as a (001) film under biaxial strain: the strain changes"], "method": "Plane-wave PAW DFT in VASP 6.6.1 (a patched build, r10), at 0 K and without spin, in a neutral periodic cell, Ti₈O₁₆. It has a cutoff of 600 eV, mostly the GW potentials, a correction for Pulay stress, and 16 k-points, moved a quarter of a step off Γ. The learned potential PET-MAD searched for distortions from 33 shaken starts, and PBEsol relaxed its lowest minimum. Each functional relaxed the atoms and the lattice itself, and went on downhill wherever a vibration at Γ was unstable, alone or with a strain, whose stiffness was taken from the learned potential. So only distortions with this cell's period were tried. The film is a bulk cell with no surfaces, which can stretch and shear out of its plane. Its strain is counted from the stress-free cell's lattice in the same functional, made tetragonal at its own volume, and is positive in tension. Force constants are by central differences: along all 69 directions in PBEsol, and along the soft and polar ones (15 in r²SCAN+rVV10 and 15 in the LDA) in the others, with PBEsol's between the rest. Optical permittivities and Born charges are by perturbation theory, which VASP doesn't have for meta-GGAs. So each permittivity that is labelled r²SCAN+rVV10 has that functional's structure and forces, but PBEsol's optical part and Born charges on that structure. For fields of 1 MV/cm, the atoms are relaxed at fixed strain under the field's forces on their zero-field Born charges, with the symmetry that the field leaves. Gaps are on a finer mesh through Γ. A hybrid's is for the r²SCAN+rVV10 structure, as PBEsol's gap there plus the hybrid's change from it on a coarse mesh. The dielectric-dependent hybrid is PBE0 with its share of exact exchange set to 1 over PBEsol's mean optical permittivity there.", "definitions": "Permittivities are relative and at fixed strain, for one domain with classical ions at 0 K, and have no part from moving walls, hopping defects or carriers. a, b and c are the conventional axes of the ideal rutile structure, as this cell deforms them. Where it shears them, values along a, b and c are along the three perpendicular directions that lie nearest to them. A mean is a third of the trace. A numerical range is for every force constant being 0.1 eV/Å² stiffer or softer, and a permittivity is given as over a value where a direction that carries a dipole is too flat to resolve. The permittivity between two fields is the change in electric displacement over the change in field, each applied to the relaxed cell. An axis's soft mode is the lowest transverse vibration that gives at least a tenth of the ions' permittivity along it, or else the one that gives most. Where several give about a tenth, a slight change in the forces can change which that is. Even with no strain, a film's plane can split equal vibrations, and so their share. A negative frequency is an imaginary one. A polar distortion is one that allows a polarisation which the ions on their ideal sites wouldn't, and may be only a dopant's off-centring. Shifts are from the nearest ideal sites, less the anions' mean shift. Their polarisation has no part from the electrons, and includes that of the atoms that move around a dopant or vacancy, which isn't ferroelectricity. Space groups hold within 0.012 Å, and coordinations are Hoppe's effective ones. A cell's framework is the bonds of the cations on Ti's sites, up to 1.3 times each one's mean length. The cell counts as its phase while it keeps most of the ideal framework's bonds, gains few others, and keeps roughly its shape, so it may be tilted, distorted, or rebuilt around a dopant.", "known_errors": ["Against measurements, where the first method is judged by marks that were set beforehand. In these checks alone, a cell with any polar distortion counts as having a 1/ε of 0, since none of the measured crystals is ferroelectric.", "1/ε of rutile, anatase, SnO₂ and GeO₂ at room temperature, in r²SCAN+rVV10, PBEsol and the LDA: 7 values are off by a mean 27%, 31% and 21%, or with signs −23%, −31% and −19% (mark 20%). That misses.", "1/ε of rutile, titanates and BaZrO₃ under 50 K, in r²SCAN+rVV10, PBEsol and the LDA: 6 values are off by a mean 32%, 49% and 31%, or with signs −27%, −49% and −2.7% (mark 20%). That misses.", "1/ε between undoped oxides or their axes, in r²SCAN+rVV10, PBEsol and the LDA: 20 changes are off by 23%, 24% and 26% of their mean size (mark 50%); the sign is right in 20, 20 and 20 of 20 (mark 80%). That passes. Scored again afterwards, with each polar cell's own permittivity: 20 changes are off by 24%, 26% and 26% of their mean size; the sign is right in 20, 19 and 20 of 20.", "Anatase's soft mode under strain, with no measurement on strained rutile, in r²SCAN+rVV10, PBEsol and the LDA: 3 changes are off by 113%, 121% and 62% of their mean size (mark 50%); the sign is right in 3, 3 and 3 of 3 (mark 100%). That misses.", "SrTiO₃'s permittivity between ±1 MV/cm at room temperature, from a fit that is probably extrapolated, and which of two directions in rutile a field lowers more, in r²SCAN+rVV10, PBEsol and the LDA: 1 value is off by 39%, 54% and 17%, or with signs 39%, 54% and 17% (mark 30%); the sign is right in 1, 1 and 1 of 1 (mark 100%). That misses.", "Undoped oxides' soft modes at room temperature, in r²SCAN+rVV10, PBEsol and the LDA: 11 values are off by a mean 17%, 27% and 15%, or with signs −14%, −27% and −9% (mark 15%). That misses.", "Lattice constants from rutile to RuO₂, IrO₂ and SnO₂, in r²SCAN+rVV10, PBEsol and the LDA: 6 changes are off by 10%, 17% and 16% of their mean size (mark 20%); the sign is right in 6, 6 and 6 of 6 (mark 100%). That passes.", "Undoped oxides' lattice constants at room temperature, in r²SCAN+rVV10, PBEsol and the LDA: 12 values are off by a mean 0.2%, 0.3% and 1.2%, or with signs −0.2%, −0.3% and −1.2% (mark 0.5%). That passes.", "Undoped oxides' optical permittivity, which for the first method is PBEsol's on its structure, in r²SCAN+rVV10, PBEsol and the LDA: 7 values are off by a mean 15%, 16% and 15%, or with signs 15%, 16% and 15% (mark 10%). That misses.", "Undoped oxides' gaps, mostly optical ones, in HSE06, the dielectric-dependent hybrid, r²SCAN+rVV10, PBEsol and the LDA: 18 values are off by a mean 8%, 6%, 29%, 42% and 40%, or with signs −2.6%, 3.0%, −29%, −42% and −40% (mark 10%); 11 changes are off by 38%, 20%, 38%, 48% and 43% of their mean size (mark 50%); the sign is right in 10, 11, 10, 9 and 10 of 11 (mark 80%). That passes.", "Undoped rutile TiO₂ is much too soft here. Its permittivity in r²SCAN+rVV10 is about 270 along a and 440 along c, against a measured 90 and 167 at room temperature, and 115 and 251 at 4 K (Samara and Peercy). So it probably turns polar too readily with strain or dopants. In PBEsol even the stress-free crystal distorts, by its vibration at (½, ½, ¼), which the real one doesn't.", "A ferroelectric cell's permittivity is that of one frozen domain. So a dopant or strain that makes it more polar can lower it here, and yet raise it at room temperature, by bringing the Curie point nearer. No such permittivity has a check against measurements.", "A finer k-mesh moved a soft mode's force constant by up to 0.1 eV/Å² in rutile, anatase and SrTiO₃, which is about 3% of a permittivity of 100, and 30% of one of 1,000. Equivalent axes can differ by as much. Four cases were repeated whole on finer meshes, which moved their gaps by under 1%.", "In the first 63 repeats in Quantum ESPRESSO, with other potentials, PBEsol's 1/ε differed by a median 3%. Soft crystals differed more: KTaO₃'s permittivity was about 330 here and 2,500 there, and BaO's 109 and 75.", "The learned potential slightly favours polar forms. Of the first 135 cells that were searched again from another seed, two ended lower, by 1 and 4 meV per formula unit. "], "doubts": ["Some of these results are doubtful; see the notes after them."], "static_permittivity_normal_to_the_film": {"r²SCAN+rVV10": 368, "PBEsol": 960, "LDA": 290}, "static_permittivity_along_a_b_c": {"r²SCAN+rVV10": [223, 223, 368], "PBEsol": [341, 341, 960], "LDA": [175, 175, 290]}, "mean_static_permittivity": {"r²SCAN+rVV10": 271, "PBEsol": 550, "LDA": 213}, "optical_permittivity_along_a_b_c": {"PBEsol on the r²SCAN+rVV10 structure": [7.46, 7.46, 8.82], "PBEsol": [7.4, 7.4, 8.82], "LDA": [7.49, 7.49, 8.84]}, "normal to the film": {"static_permittivity's_numerical_range": {"r²SCAN+rVV10": [345, 395], "PBEsol": [810, 1180], "LDA": [276, 306]}, "permittivity_between_fields_of_±1_MV_per_cm": {"r²SCAN+rVV10": 283, "PBEsol": 385, "LDA": 248}, "polarisation_gained_in_each_field_uC_per_cm2": {"r²SCAN+rVV10": [24.93, 24.93], "PBEsol": [34.04, 34.04], "LDA": [21.87, 21.87]}, "energy_stored_in_each_field_J_per_cm3": {"r²SCAN+rVV10": [11.0, 11.0], "PBEsol": [11.91, 11.91], "LDA": [10.06, 10.06]}}, "soft_mode_along_a_b_c_per_cm": {"r²SCAN+rVV10": [123, 123, 116], "PBEsol": [98, 98, 71], "LDA": [138, 138, 133]}, "its_share_of_the_ions'_permittivity": {"r²SCAN+rVV10": [0.98, 0.98, 1.0], "PBEsol": [0.99, 0.99, 1.0], "LDA": [0.97, 0.97, 1.0]}, "the_cell's_lowest_and_highest_optical_vibration_per_cm": {"PBEsol": [16, 803]}, "gap_eV": {"r²SCAN+rVV10": 2.21, "PBEsol": 1.85, "LDA": 1.84, "HSE06": 3.41, "dielectric-dependent hybrid": 3.0}, "dielectric-dependent_hybrid's_share_of_exact_exchange": 0.126, "space_group": {"r²SCAN+rVV10": "P4_2/mnm", "PBEsol": "P4_2/mnm", "LDA": "P4_2/mnm"}, "a_b_c_A": {"r²SCAN+rVV10": [4.561, 4.561, 2.96], "PBEsol": [4.57, 4.57, 2.948], "LDA": [4.529, 4.529, 2.929]}, "angles_deg": {"r²SCAN+rVV10": [90.0, 90.0, 90.0], "PBEsol": [90.0, 90.0, 90.0], "LDA": [90.0, 90.0, 90.0]}, "volume_per_formula_unit_A3": {"r²SCAN+rVV10": 30.79, "PBEsol": 30.79, "LDA": 30.04}, "mean_polar_shift_of_Ti_along_a_b_c_A": {"r²SCAN+rVV10": [0.0, 0.0, 0.0], "PBEsol": [0.0, 0.0, 0.0], "LDA": [0.0, 0.0, 0.0]}, "as_a_film": {"normal_along_a_b_c": [0.0, 0.0, 1.0], "mean_stress_in_the_plane_GPa": {"r²SCAN+rVV10": -2.0, "PBEsol": -1.8, "LDA": -2.0}, "energy_over_the_stress-free_cell_meV_per_formula_unit": {"r²SCAN+rVV10": 1.9, "PBEsol": 1.7, "LDA": 1.7}}, "what_explains_them_in_r²SCAN+rVV10": {"by_element": {"Ti": {"mean_bond_A": 1.951, "shortest_bond_A": 1.946, "coordination": 6.0, "largest_shift_A": 0.0, "mean_PBEsol_born_charge_along_a_b_c_e": [6.35, 6.35, 7.62]}, "O": {"largest_shift_A": 0.01, "mean_PBEsol_born_charge_along_a_b_c_e": [-3.17, -3.17, -3.81]}}, "framework's_bonds": {"ideal": 48, "lost": 0, "new": 0}, "valence_edge": {"over_the_mean_potential_at_the_oxygen_cores_eV": 122.8, "elements'_shares": {"O": 0.98}}, "conduction_edge": {"over_the_mean_potential_at_the_oxygen_cores_eV": 125.01, "elements'_shares": {"Ti": 0.97}}}, "changes": {"from": "rutile TiO₂, as a (001) film at 0% biaxial strain", "1000 over the static permittivity normal to the film": {"r²SCAN+rVV10": 0.4, "PBEsol": -0.1, "LDA": 0.5, "methods_agree_on_the_sign": "too close to tell"}, "1000 over the mean static permittivity": {"r²SCAN+rVV10": 0.6, "PBEsol": -0.2, "LDA": 0.6, "methods_agree_on_the_sign": "too close to tell"}, "the permittivity between fields of ±1 MV/cm normal to the film": {"r²SCAN+rVV10": -21.0, "PBEsol": -30.0, "LDA": -24.0, "methods_agree_on_the_sign": "yes"}, "the gap, in eV": {"r²SCAN+rVV10": 0.0, "PBEsol": -0.02, "LDA": 0.0, "HSE06": 0.01, "dielectric-dependent hybrid": 0.0, "methods_agree_on_the_sign": "too close to tell"}}, "r²SCAN+rVV10_structure": {"cell_A": [[4.561, 4.561, 0.0], [4.561, -4.561, 0.0], [-4.561, 0.0, -5.921]], "fractional_positions": {"Ti": "0.3750 0.8750 0.7500; 0.1250 0.6250 0.2500; 0.8750 0.3750 0.7500; 0.2500 0.2500 0.5000; 0.6250 0.1250 0.2500; 0.0000 0.0000 0.0000; 0.7500 0.7500 0.5000; 0.5000 0.5000 0.0000", "O": "0.3750 0.1792 0.7500; 0.3750 0.5708 0.7500; 0.0542 0.7500 0.5000; 0.4458 0.7500 0.5000; 0.1250 0.3208 0.2500; 0.1250 0.9292 0.2500; 0.1958 0.5000 0.0000; 0.8750 0.0708 0.7500; 0.8750 0.6792 0.7500; 0.5542 0.2500 0.5000; 0.9458 0.2500 0.5000; 0.6250 0.4292 0.2500; 0.3042 0.0000 0.0000; 0.6958 0.0000 0.0000; 0.6250 0.8208 0.2500; 0.8042 0.5000 0.0000"}}, "notes_on_the_results": {"doubts": ["The functionals differ more than twofold on the static permittivity normal to the film.", "In PBEsol a vibration is so flat that the space group, and the directions of any tilts or polarisation, aren't settled."]}, "run_times": ["a search with the learned potential PET-MAD, 2 runs (24 atoms): 63 to 85 s each on 16 vCPUs (AMD EPYC).", "PBEsol relaxation in VASP, 6 runs (24 atoms): 271 to 577 s each on 16 vCPUs (AMD EPYC, Intel Xeon).", "PBEsol forces on displaced atoms in VASP, 9 runs (24 atoms): 512 to 931 s each on 16 vCPUs (AMD EPYC, Intel Xeon).", "r²SCAN+rVV10 relaxation in VASP, 2 runs (24 atoms): 696 to 1,492 s each on 16 vCPUs (AMD EPYC, Intel Xeon).", "PBEsol permittivity and Born charges by perturbation theory in VASP, 3 runs (24 atoms): 701 to 1,226 s each on 16 vCPUs (AMD EPYC).", "r²SCAN+rVV10 forces on displaced atoms in VASP, 4 runs (24 atoms): 730 to 1,017 s each on 16 vCPUs (AMD EPYC, Intel Xeon).", "r²SCAN+rVV10 relaxation under constant forces in VASP, 2 runs (24 atoms): 546 to 1,807 s each on 16 vCPUs (AMD EPYC).", "r²SCAN+rVV10 levels on a fine mesh in VASP (24 atoms): 459 s on 16 vCPUs (AMD EPYC).", "PBEsol relaxation under constant forces in VASP (24 atoms): 469 s on 16 vCPUs (Intel Xeon).", "PBEsol levels on a fine mesh in VASP, 3 runs (24 atoms): 157 to 295 s each on 16 vCPUs (AMD EPYC, Intel Xeon).", "LDA relaxation in VASP, 2 runs (24 atoms): 317 to 877 s each on 16 vCPUs (AMD EPYC).", "LDA forces on displaced atoms in VASP, 2 runs (24 atoms): 286 to 400 s each on 16 vCPUs (AMD EPYC, Intel Xeon).", "LDA permittivity and Born charges by perturbation theory in VASP (24 atoms): 788 s on 16 vCPUs (AMD EPYC).", "LDA relaxation under constant forces in VASP (24 atoms): 297 s on 16 vCPUs (Intel Xeon).", "LDA levels on a fine mesh in VASP (24 atoms): 292 s on 16 vCPUs (AMD EPYC).", "HSE06 single point in VASP, 2 runs (24 atoms): 533 to 667 s each on 32 vCPUs (AMD EPYC).", "dielectric-dependent hybrid single point in VASP (24 atoms): 340 s on 32 vCPUs (Intel Xeon)."]}